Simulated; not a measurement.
{"formula": "Mg2Ir12Si7", "space_group": "P-6", "property": "relaxed structure and formation energy", "method": {"name": "r²SCAN", "program": "our DFT code", "known_error": "On alloys and other crystals with few anions or none in our tests, it missed measured formation enthalpies by 0.05 eV per atom and volumes by 1.5% on average. Its competing phases and elements may have used any of our builds. Put on one zero, their energies agreed within 0.13 meV per atom in nine of ten, but about one magnetic run in fifty ended in another state."}, "notes": ["A learned potential took the relaxation's first steps, and DFT finished it. No distortion of lower symmetry was looked for, except any that an order of spins or orbitals brings, so the crystal may be unstable against one.", "The values with spin–orbit coupling rest on a further run, with no atom moved. All the others leave it out. In our tests on six compounds, our DFT code and VASP differed by 0.01 eV per atom on average in the coupling's effect on the formation energy.", "The hull is built from a list of measured and predicted phases of these elements, in the same method. Most of those were relaxed by a learned potential and then loosely by DFT, which in a few left the potential's cell as it was.", "In our tests the cohesive energies of 22 transition metals missed by 0.4 eV per atom on average, and a compound carries its elements' errors in proportion.", "The states at the Fermi level are averaged over about 0.1 eV.", "A label such as Mg1 counts that element's sites, in the structure's order.", "The formation energy is relative to hcp Mg, fcc Ir and diamond Si.", "Our list of phases has no other structure of this formula, so none was compared."], "values": {"formation_energy_eV_per_atom": -0.643, "energy_above_hull_meV_per_atom": 24, "cohesive_energy_eV_per_atom": 6.43, "band_gap_eV": 0.0, "states_at_fermi_level_per_eV_per_atom": 0.25, "unenhanced_sommerfeld_coefficient_mJ_per_K2_per_mol_of_atoms": 0.58, "density_g_per_cm3": 13.85, "volume_Å3_per_atom": 14.57, "magnetic_order": "none", "formation_energy_with_spin_orbit_eV_per_atom": -0.618, "band_gap_with_spin_orbit_eV": 0.0, "states_at_fermi_level_with_spin_orbit_per_eV_per_atom": 0.27, "dimensions_of_bonding": 3, "is_polar": false, "nearest_neighbours_Å": {"Ir–Si": 2.28, "Mg–Si": 2.97}, "neighbours": {"Mg1": "6 Si at 3.00 Å and 12 Ir (6 at 3.10, 3 at 3.27 and 3 at 3.44 Å)", "Mg2": "6 Si at 2.97 Å and 9 Ir (6 at 3.07 and 3 at 3.34 Å)", "Ir1": "4 Si (1 at 2.31, 1 at 2.34 and 2 at 2.52 Å), 5 Ir (1 at 2.75, 2 at 2.77 and 2 at 2.92 Å) and 3 Mg (2 at 3.07 and 1 at 3.44 Å)", "Ir2": "4 Si (1 at 2.28, 1 at 2.37 and 2 at 2.44 Å), 7 Ir (1 at 2.75, 2 at 2.76 and 4 at 2.86 Å) and 1 Mg at 3.27 Å", "Ir3": "4 Si (1 at 2.32, 1 at 2.41 and 2 at 2.49 Å), 5 Ir (2 at 2.76, 2 at 2.77 and 1 at 2.90 Å) and 3 Mg (2 at 3.10 and 1 at 3.34 Å)", "Ir4": "5 Si (1 at 2.42, 2 at 2.67 and 2 at 2.69 Å) and 7 Ir (4 at 2.86, 1 at 2.90 and 2 at 2.92 Å)", "Si1": "9 Ir (3 at 2.28 and 6 at 2.69 Å)", "Si2": "7 Ir at 2.31 to 2.67 Å and 2 Mg at 2.97 Å", "Si3": "7 Ir at 2.32 to 2.52 Å and 2 Mg at 3.00 Å"}, "shortest_distances_of_other_pairs_Å": {"Si–Si": 3.54, "Mg–Mg": 3.84}, "lowest_mixture_of_other_formulas": [{"formula": "MgIr4Si2", "space_group": "Pnma", "share_of_atoms": 0.518, "formation_energy_eV_per_atom": -0.646, "structure_is_by_analogy": true}, {"formula": "Ir3Si2", "space_group": "P-3m1", "share_of_atoms": 0.344, "formation_energy_eV_per_atom": -0.68, "structure_is_by_analogy": true}, {"formula": "Mg4Ir13Si9", "space_group": "Pmmn", "share_of_atoms": 0.138, "formation_energy_eV_per_atom": -0.713, "structure_is_by_analogy": true}], "energy_above_that_mixture_meV_per_atom": 24}, "structure": {"cell": {"a": 9.589, "c": 3.842}, "sites": [["Mg", "1a", 0, 0, 0], ["Mg", "1d", "1/3", "2/3", 0.5], ["Ir", "3j", 0.1059, 0.3996, 0], ["Ir", "3j", 0.3927, 0.217, 0], ["Ir", "3k", 0.0537, 0.7778, 0.5], ["Ir", "3k", 0.5364, 0.107, 0.5], ["Si", "1e", "2/3", "1/3", 0], ["Si", "3j", 0.0806, 0.6273, 0], ["Si", "3k", 0.2592, 0.0448, 0.5]], "relaxed_in": "r²SCAN", "before_relaxation": {"source": "a calculated one from the Alexandria database", "space_group": "P-6", "cell": {"a": 9.678, "c": 3.859}, "sites": [["Mg", "1a", 0, 0, 0], ["Mg", "1d", "1/3", "2/3", 0.5], ["Ir", "3j", 0.1077, 0.4003, 0], ["Ir", "3j", 0.3929, 0.2162, 0], ["Ir", "3k", 0.0529, 0.7783, 0.5], ["Ir", "3k", 0.5359, 0.1049, 0.5], ["Si", "1e", "2/3", "1/3", 0], ["Si", "3j", 0.0788, 0.6259, 0], ["Si", "3k", 0.2591, 0.0444, 0.5]]}}, "notes_on_the_results": {"notes": ["The relaxed crystal is itself among the listed phases, one from Alexandria.", "No lower state came from starting with parallel or opposed spins."]}, "run_times": {"relaxation_and_ground_state": ["The learned potential PET-MAD, first guess at the structure, which DFT may not use (21 atoms): 11 s on 4 vCPUs (AMD EPYC).", "Our DFT code, r²SCAN single point, 3 runs (21 atoms): from 17 s (144 k-points, light settings) to 35 s (54 k-points, spin-polarised) on 4 vCPUs (AMD EPYC), summing to 73 s.", "Our DFT code, r²SCAN single point, 9 runs: from 12 s (21 atoms, 144 k-points, spin-polarised, light settings) to 76 s (42 atoms, 72 k-points, spin-polarised, light settings) on 16 vCPUs (AMD EPYC), summing to 5.4 min.", "Our DFT code, r²SCAN relaxation (21 atoms, 160 k-points, 7 steps): 19 s on 16 vCPUs (AMD EPYC).", "Our DFT code, r²SCAN single point with band energies (21 atoms, 160 k-points, bands at 113 k-points): 31 s on 16 vCPUs (AMD EPYC).", "Our DFT code, r²SCAN single point with density of states (21 atoms, 72 k-points, 576-point k-mesh for the density of states): 23 s on 16 vCPUs (AMD EPYC).", "Our DFT code, r²SCAN+SOC single point with density of states (21 atoms, 72 k-points, 576-point k-mesh for the density of states): 61 s on 16 vCPUs (AMD EPYC).", "Together these used 2.1 vCPU-hours."]}}